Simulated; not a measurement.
{"formula": "SrBeF4", "space_group": "P2_1/c", "property": "lattice thermal conductivity", "of": {"temperature_K": 600}, "method": {"name": "the phonons' Boltzmann equation with three-phonon, four-phonon and isotope scattering, and wave-like tunnelling between branches, on forces from r²SCAN", "program": "The DFT code, phono3py 4.13 and FourPhonon 1.3, with our own scripts for the force constants", "known_error": "In our tests near 300 K, some in PBEsol, crystals that were too anharmonic for this method or had imaginary modes came out at 0.3 to 4 times the measured value."}, "notes": ["The crystal is taken as perfectly ordered, and any mixing of its elements on one kind of site, as in a solid solution, would usually lower the conductivity, and greatly if their masses differ widely.", "An element's sites are numbered in the order in which the structure lists them.", "Wavevectors q are in the reciprocal axes of the conventional cell.", "The remaining notes are on the crystal's structure and ground state.", "The gap of a halide in r²SCAN is typically 25 to 35% too narrow, by our tests."], "caution": "Some of these results are doubtful; see the notes after them.", "structure": {"cell": {"a": 5.315, "b": 8.209, "c": 8.572, "beta": 127.76}, "sites": [["Sr", "4e", 0.0357, 0.1907, 0.3334], ["Be", "4e", 0.4318, 0.5475, 0.6835], ["F", "4e", 0.2064, 0.0889, 0.6794], ["F", "4e", 0.2395, 0.6811, 0.528], ["F", "4e", 0.3036, 0.5464, 0.8047], ["F", "4e", 0.4105, 0.1221, 0.1009]], "relaxed_in": "r²SCAN", "starting_structure": "a calculated one from the Materials Project"}, "values": {"conductivity_W_per_m_K": null}, "ground_state": {"method": "r²SCAN", "program": "dft", "energy_above_hull_meV_per_atom": 7, "magnetic_order": "none"}, "notes_on_the_results": {"notes": ["The conductivity isn't settled, since at 600 K the calculated widths of its phonons are on average 12.9% of their frequencies, and we trust this perturbation theory only up to 8%. The fitted force constants give no imaginary phonon.", "The solution itself came to 0.95 W/(m K), as a mean over directions. That and the figures below may be far off, and count as no values. In our tests, crystals that were too anharmonic mostly came out at 0.4 to 0.9 times their measured conductivities, but CuI at 4 times. The force constants were fitted to the forces in 70 randomly displaced supercells, with Born charges found by perturbation theory with r²SCAN.", "By direction, the solution came to 0.94 W/(m K) along a, 0.95 along b and 0.97 along c, and its principal values are 0.92, 0.95 and 0.97. The lowest lies 6° from the normal to b and c.", "The heat capacity is 3.10 MJ/(m³ K). In displacements as large as classical thermal motion's, the cubic forces are 25% of the harmonic ones. The strongest bonds set that figure, which says little of a loosely held atom. Over all the modes, most of which carry little heat, the phonons' widths are on average 12.9% of their frequencies. Four-phonon collisions make 29% of the scattering of those that carry the heat.", "Half of the heat is carried by phonons below 54 cm⁻¹, and nine tenths below 384, in a spectrum that reaches 954 and whose widest gap runs from 585 to 779. Half is carried by free paths of over 1.6 nm, in modes that hold 1.0% of the heat capacity. Half is carried by phonons that are faster than 2.2 km/s, and half by those that live longer than 0.64 ps. These medians follow whichever modes still carry the heat, so more scattering can raise them.", "By frequency, in steps of 100 cm⁻¹ from zero, the shares of the heat are 68, 14, 5, 4, 1, 0, 0, 1 and 6%, with 2% above 900. By branch, counted from the lowest at each wavevector, the first 6 carry 25, 22, 13, 2, 2 and 2%, and the other 66 together 35%.", "These are the 8 modes with the largest shares of the heat on this mesh of 225 wavevectors, each with its number of equivalent wavevectors, its frequency, speed and lifetime, and their joint share: branch 3 at q = (0, 1/5, 0), ×2, 43 cm⁻¹, 5.0 km/s, 2.0 ps, 3.3%; branch 2 at q = (1/9, 1/5, −1/5), ×4, 35 cm⁻¹, 3.2 km/s, 2.5 ps, 2.9%; branch 2 at q = (1/9, 0, −1/5), ×2, 24 cm⁻¹, 3.1 km/s, 4.3 ps, 2.8%; branch 3 at q = (1/9, 0, 0), ×2, 34 cm⁻¹, 3.8 km/s, 2.5 ps, 2.5%; branch 3 at q = (1/9, 0, −1/5), ×2, 40 cm⁻¹, 4.6 km/s, 1.8 ps, 2.4%; branch 1 at q = (1/9, 1/5, −1/5), ×4, 29 cm⁻¹, 2.5 km/s, 3.4 ps, 2.4%; branch 1 at q = (1/9, 1/5, 0), ×4, 25 cm⁻¹, 2.2 km/s, 4.0 ps, 2.2%; branch 1 at q = (1/9, 0, 0), ×2, 27 cm⁻¹, 3.0 km/s, 3.6 ps, 2.2%. The modes nearest Γ also stand for the longer waves that the mesh misses, so their shares, and those of the lowest frequencies, depend on the mesh. The four-phonon rates are sampled at random, so the lifetime and share of a mode that is scattered mostly that way can be far off.", "It would be 18% higher without four-phonon scattering, the same with one isotope of each element, and the same by relaxation times, which treat every collision as resisting the flow. Tunnelling between modes gives 64% of it, or 0.61 W/(m K), which is left out of the shares of the heat above. Our own correction for the longest sound waves, which phono3py's mesh samples poorly, gives 5% of the conductivity. In grains of 100 nm, whose walls scatter every phonon, it is 0.93 W/(m K), or 98% as much. That includes 0.61 W/(m K) of tunnelling, which was calculated again with the walls' scattering added to the modes' widths. Of the heat in those grains, tunnelling aside, half is carried below 55 cm⁻¹ and nine tenths below 388, and the lowest three branches carry 58%. With tunnelling, the conductivity within such a grain is 0.93 W/(m K) along a, 0.94 along b and 0.95 along c. Tunnelling isn't calculated again for the mean values without four-phonon scattering and with one isotope of each element, but is held at 0.61 W/(m K).", "By the fitted force constants, the lowest optical mode at Γ is 56 cm⁻¹, with 54% of its kinetic energy on Sr and 42% on F (20% on F3 and 13% on F1); and the lowest mode of the waves that double the cell, at q = (0, 0, 1/2), is 34 cm⁻¹, with 52% of its kinetic energy on F (21% on F3 and 13% on F1) and 45% on Sr. Under 40 cm⁻¹ the fit can be off by tens of cm⁻¹, and can hide a weak instability. A mode can be low because its atoms are heavy, so these shares needn't show which atom is held most loosely.", "At 600 K its phonons are strongly damped. Heat then also shifts their frequencies, which is left out, and can change the value by a third or more.", "A separate calculation of its harmonic spectrum, by frozen waves, found no imaginary mode at its own wavevectors.", "The remaining notes are on the crystal's structure and ground state.", "The crystal lies 7 meV per atom above another structure of this formula, one built by analogy with a form of SrBeH₄, in space group P2_1/c too but with its atoms arranged differently."]}, "run_times": {"this_property": ["Drawing of randomly displaced supercells: 3 s on 4 vCPUs (Intel Xeon).", "r²SCAN single point, 60 runs: from 7 s (120 atoms, 2 k-points) to 26 s (120 atoms, 2×2×2 k-mesh) on 16 vCPUs, summing to 12 min.", "r²SCAN single point, 14 runs: from 14 s to 24 s (both of those: 72 atoms, 4 k-points) on 4 vCPUs (AMD EPYC), summing to 4.5 min.", "r²SCAN DFPT permittivity and Born charges with their ground state (24 atoms, 36 k-points, further k-points of its own for the field's response): 16 s on 16 vCPUs (AMD EPYC).", "phono3py and FourPhonon, phonon Boltzmann transport with three-phonon scattering and randomly sampled four-phonon processes, after a fit of force constants to given forces (24 atoms, 225 three-phonon q-points): 8.5 min on 16 vCPUs (AMD EPYC).", "Together these used 5.7 vCPU-hours."]}}